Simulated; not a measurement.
{"formula": "Bi10Mo3O24", "space_group": "C2", "property": "surface energy and band edges", "of": {"face": "(1 0 0)", "terminations": ["O, with Bi at 0.55 Å and O at 1.17 Å beneath it as cut", "BiO, with O at 0.64 Å beneath it as cut"]}, "method": {"name": "r²SCAN on a slab, with HSE06 for the band edges that are marked so", "program": "dft", "known_error": "In our tests on ten faces, ionisation energies were on average 0.4 eV off in HSE06 and 0.8 in r²SCAN, and up to 1.1 and 1.7 too low (MgO), and seven faces' affinities 0.3 and 0.4 eV off on average, and up to 0.9 and 1.2; the surface energy is untested."}, "notes": ["The band edges are the crystal's own, and leave out the face's states in the gap, which either side may hold.", "The slab's two sides differ, so its energy and stress are their means, and any pair of numbers is in the order of the terminations.", "The slab is bare and stoichiometric. A learned potential (PET-OMat) chose its cut and starting positions, from which r²SCAN relaxed it, with its middle held. A reconstruction may have been missed.", "The remaining notes are on the crystal's structure and ground state.", "With spin–orbit coupling a gap in r²SCAN is usually too narrow, so it needn't be nearer the real one than the gap without."], "caution": "The crystal's structure or ground state is in some doubt; see the notes after the results.", "structure": {"cell": {"a": 23.734, "b": 5.658, "c": 8.729, "beta": 95.89}, "sites": [["Bi", "4c", 0.0367, 0.0003, 0.324], ["Bi", "4c", 0.0759, 0.5, 0.5907], ["Bi", "4c", 0.1483, 0.4789, 0.2475], ["Bi", "4c", 0.1929, 0.9182, 0.5458], ["Bi", "4c", 0.2397, 0.4764, 0.8126], ["Mo", "2a", 0, 0.5169, 0], ["Mo", "4c", 0.1265, 0.9575, 0.9251], ["O", "2b", 0, 0.2047, 0.5], ["O", "2b", 0, 0.7186, 0.5], ["O", "4c", 0.0102, 0.3472, 0.8353], ["O", "4c", 0.06, 0.6987, 0.0512], ["O", "4c", 0.0757, 0.892, 0.7666], ["O", "4c", 0.1029, 0.2669, 0.405], ["O", "4c", 0.1086, 0.1364, 0.0813], ["O", "4c", 0.1084, 0.7557, 0.4247], ["O", "4c", 0.171, 0.7153, 0.9892], ["O", "4c", 0.1757, 0.1386, 0.8372], ["O", "4c", 0.1757, 0.5725, 0.6438], ["O", "4c", 0.222, 0.7493, 0.3478], ["O", "4c", 0.2231, 0.2642, 0.313]], "relaxed_in": "r²SCAN", "starting_structure": "a calculated one from the Materials Project", "slab": {"atoms": 74, "thickness_A": 23.6, "surface_cell": {"a": 5.66, "b": 8.73, "gamma": 90.0}}}, "values": {"mean_surface_energy_J_per_m2": 0.46, "ionisation_energy_eV": [6.51, 6.21], "electron_affinity_eV": [3.47, 3.17], "ionisation_energy_hse06_eV": [6.99, 6.69], "electron_affinity_hse06_eV": [3.17, 2.88], "empty_surface_states_below_conduction_bottom_eV": 0.23, "mean_tensile_surface_stress_averaged_over_directions_N_per_m": -0.4, "outer_atoms_move_out_from_slab_middle_A": [{"O": -0.28}, {"Bi": -0.31, "O": 0.09}]}, "ground_state": {"method": "r²SCAN", "program": "dft", "energy_above_hull_meV_per_atom": 0, "magnetic_order": "none"}, "notes_on_the_results": {"notes": ["Relaxing forms new Bi–O bonds of 2.36 Å in place of severed ones.", "The cut breaks 8.1 Bi–O (2.24 to 2.52 Å) and 2.0 Mo–O (2.49 Å) bonds per nm², besides 8.1 Bi–O (2.77 to 2.96 Å) contacts, for the two new faces together.", "The values leave out spin–orbit coupling, which takes the crystal's gap from 3.04 to 2.92 eV, and can move both band edges.", "The remaining notes are on the crystal's structure and ground state.", "The ground state's band edges weren't searched for again with spin–orbit coupling, so its gap with that may be too wide.", "Without spin–orbit coupling, a wide gap in r²SCAN of an oxide of Bi is typically within about 10% of the measured edge of absorption."]}, "run_times": {"this_property": ["The learned potential PET-OMat, first guess at the structure, which DFT may not use (37 atoms): 12 s on 4 vCPUs (AMD EPYC).", "The learned potential PET-OMat, screening and relaxations of candidate slabs, 7 runs: from 11 s (at most 128 atoms) to 12 min (at most 128 atoms, 12 faces) on 16 vCPUs (AMD EPYC), summing to 35 min.", "r²SCAN single point, 19 runs: from 15 s (37 atoms, 6 k-points, cell with vacuum) to 10 min (111 atoms, 50 k-points, cell with vacuum) on 16 vCPUs, summing to 51 min.", "r²SCAN single point (222 atoms, 16 k-points, cell with vacuum): 12 min on 32 vCPUs (AMD EPYC).", "r²SCAN relaxation in a fixed cell, 2 runs (6 k-points, cell with vacuum): 35 s (37 atoms, 9 steps) and 61 s (74 atoms, 8 steps) on 16 vCPUs.", "r²SCAN single point with band energies (74 atoms, 12 k-points, bands at 29 k-points, cell with vacuum): 1.9 min on 16 vCPUs (AMD EPYC).", "r²SCAN single point with band energies, 2 runs (37 atoms, 15 k-points, bands at 1 k-point): 37 s each on 4 vCPUs (Intel Xeon).", "HSE06 single point with band energies (37 atoms, 15 k-points, bands at 4 k-points): 1.7 min on 16 vCPUs (AMD EPYC).", "HSE06 single point (37 atoms, 6 k-points, cell with vacuum): 13 min on 16 vCPUs (AMD EPYC).", "Together these used 34 vCPU-hours.", "These runs were for 6 cuts of its faces together."]}}